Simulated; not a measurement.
{"formula": "Mn3Al4", "space_group": "C2/m", "property": "Bader charges", "method": {"name": "r²SCAN, with Bader's analysis of the density", "program": "our DFT code", "known_error": "In our tests on over 100 crystals, our DFT code's and VASP's mean charges of an element differed by 0.01 e in the median, and by about 0.3 e at most, in perchlorates, where our DFT code's match a calculation with all the electrons."}, "notes": ["Sites are numbered by element in the order of the structure's list, and are given only where an element's atoms differ by 0.05 e or more.", "A Bader charge is not an oxidation state: in a salt it's usually smaller, and in an alloy it also counts how the atoms share the space.", "Our own script averages the atoms' charges, and gives any maximum of the density on a bond between two like atoms of a non-metal or metalloid to those atoms.", "Electrons between the atoms, as in an electride, count as an atom's unless the density has a maximum there.", "The remaining notes are on the crystal's structure and ground state.", "The crystal's structure is within 0.1 Å of space group Immm.", "r²SCAN can give a metal moments that are too large, or that the real one lacks, and can choose the wrong order.", "r²SCAN's large moments on Mn made several metals' volumes over 5% too large in our tests."], "caution": "The crystal's structure or ground state is in some doubt; see the notes after the results.", "structure": {"cell": {"a": 19.5, "b": 2.846, "c": 3.699, "beta": 100.58}, "sites": [["Mn", "2a", 0, 0, 0], ["Mn", "4i", 0.2849, 0, 0.2921], ["Al", "4i", 0.1453, 0, 0.1397], ["Al", "4i", 0.4305, 0, 0.4341]], "relaxed_in": "r²SCAN", "starting_structure": "a calculated one from the Alexandria database"}, "values": {"mean_charges_e": {"Mn": -0.45, "Al": 0.34}, "charges_of_unlike_sites_e": {"Mn1": -0.77, "Mn2": -0.29}, "mean_basin_volumes_Å3": {"Mn": 15.9, "Al": 13.3}}, "ground_state": {"method": "r²SCAN", "program": "our DFT code", "energy_above_hull_meV_per_atom": 121, "magnetic_order": "antiferromagnetic", "kind_of_order_is_decided_in_this_method": false}, "notes_on_the_results": {"notes": ["The remaining notes are on the crystal's structure and ground state.", "The crystal's relaxation began in space group I4/mmm with 7 atoms in the primitive cell, and didn't keep that symmetry.", "The magnetic order is undecided, since the lowest states are too close to rank with confidence."]}, "run_times": {"this_property": ["Our DFT code, r²SCAN single point with Bader charges (14 atoms, 480 k-points, spin-polarised): 32 s on 16 vCPUs (AMD EPYC)."]}}